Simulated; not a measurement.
{"formula": "CuZn2(AsO4)2", "space_group": "P-1", "property": "electric field gradients and quadrupole couplings", "method": {"name": "r²SCAN", "program": "dft", "known_error": "In our tests on 74 crystals, none a known magnet or with a U, 83 quadrupole couplings lay typically 10% from the measured ones, but small ones can be far off, and in four salts with nearly degenerate d orbitals Fe's Mössbauer splittings were mostly 1.6 to 3 times too large."}, "notes": ["The gradients are for atoms at rest. Vzz is the tensor's principal value of largest size. A coupling is the size of eQVzz/h, for the isotope's tabulated quadrupole moment Q (Stone, IAEA, INDC(NDS)-0833, 2021). A site's number counts its element's sites in the structure's order.", "The gradients are those of the magnetic state, whose order, uneven filling of the orbitals or slight distortion can give a site a gradient or an asymmetry that the structure's symmetry forbids. Where it makes a site's atoms differ, the largest is given. An NQR line leaves out the hyperfine field of that order, which would split it.", "The remaining notes are on the crystal's structure and ground state.", "r²SCAN can choose the wrong magnetic order, or give one to a crystal that really has none."], "caution": "Some of these results are doubtful; see the notes after them.", "values": {"sites": {"Cu": {"Vzz_1e21_V_per_m2": -9.01, "asymmetry": 0.18, "Vzz_axis": "at 84° to its shortest bond (to O)", "isotope": "63Cu", "quadrupole_coupling_size_MHz": 47.9, "highest_NQR_line_MHz": 24.1}, "Zn": {"Vzz_1e21_V_per_m2": -3.18, "asymmetry": 0.77, "isotope": "67Zn", "quadrupole_coupling_size_MHz": 9.39, "highest_NQR_line_MHz": 2.58}, "As": {"Vzz_1e21_V_per_m2": -4.84, "asymmetry": 0.23, "isotope": "75As", "quadrupole_coupling_size_MHz": 36.4, "highest_NQR_line_MHz": 18.3}, "O1": {"Vzz_1e21_V_per_m2": 13.0, "asymmetry": 0.44, "isotope": "17O", "quadrupole_coupling_size_MHz": 8.06, "highest_NQR_line_MHz": 2.34}, "O2": {"Vzz_1e21_V_per_m2": 12.4, "asymmetry": 0.92, "isotope": "17O", "quadrupole_coupling_size_MHz": 7.69, "highest_NQR_line_MHz": 2.06}, "O3": {"Vzz_1e21_V_per_m2": 11.9, "asymmetry": 0.86, "isotope": "17O", "quadrupole_coupling_size_MHz": 7.38, "highest_NQR_line_MHz": 2.0}, "O4": {"Vzz_1e21_V_per_m2": 13.0, "asymmetry": 0.47, "isotope": "17O", "quadrupole_coupling_size_MHz": 8.02, "highest_NQR_line_MHz": 2.32}}}, "structure": {"cell": {"a": 5.072, "b": 5.303, "c": 6.691, "alpha": 69.67, "beta": 86.9, "gamma": 67.95}, "sites": [["Cu", "1a", 0, 0, 0], ["Zn", "2i", 0.2708, 0.2364, 0.3131], ["As", "2i", 0.3638, 0.3602, 0.7751], ["O", "2i", 0.1318, 0.6984, 0.6518], ["O", "2i", 0.2327, 0.2074, 0.0068], ["O", "2i", 0.3166, 0.6284, 0.1664], ["O", "2i", 0.4094, 0.1541, 0.6217]], "relaxed_in": "r²SCAN", "starting_structure": "a measured one from the Crystallography Open Database"}, "ground_state": {"method": "r²SCAN", "program": "dft", "energy_above_hull_meV_per_atom": 0, "magnetic_order": "antiferromagnetic"}, "notes_on_the_results": {"notes": ["By Löwdin's projections, Cu's d orbitals hold 9.27 electrons, and dxy + dx²−y² − (dxz + dyz)/2 − dz² is −0.61, with z along the axis of Vzz. These counts move charge from anions to cations, so they compare only between sites with like neighbours, and to about 0.03 electron. A positive imbalance makes Vzz more positive, but uneven p orbitals, which aren't counted, often outweigh it.", "Where the asymmetry is near 1, Vzz's sign and axis say little.", "The remaining notes are on the crystal's structure and ground state.", "Without a U, the gap in r²SCAN of a compound with moments on an open d shell can be several times too narrow."]}, "run_times": {"this_property": ["r²SCAN single point with electric field gradients (26 atoms, 160 k-points, spin-polarised): 29 s on 16 vCPUs (AMD EPYC).", "r²SCAN single point (26 atoms, 160 k-points, spin-polarised): 55 s on 16 vCPUs (Intel Xeon).", "Together these used 22 vCPU-minutes."]}}